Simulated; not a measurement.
{"formula": "YbTi(PO4)2", "space_group": "C2/m", "property": "Bader charges", "method": {"name": "r²SCAN+U (U = 1.4 eV on Ti), with Bader's analysis of the density", "program": "our DFT code", "known_error": "In our tests on over 100 crystals, our DFT code's and VASP's mean charges of an element differed by 0.01 e in the median, and by about 0.3 e at most, in perchlorates, where our DFT code's match a calculation with all the electrons."}, "notes": ["Sites are numbered by element in the order of the structure's list, and are given only where an element's atoms differ by 0.05 e or more.", "A Bader charge is not an oxidation state: in a salt it's usually smaller, and in an alloy it also counts how the atoms share the space.", "Our own script averages the atoms' charges, and gives any maximum of the density on a bond between two like atoms of a non-metal or metalloid to those atoms.", "Electrons between the atoms, as in an electride, count as an atom's unless the density has a maximum there.", "The values leave out spin–orbit coupling.", "The remaining notes are on the crystal's structure and ground state.", "r²SCAN binds trivalent Yb too weakly, by about 0.6 eV for each Yb atom beyond its usual error, and divalent YbCl₂ by 0.4, in our tests against measurement. It also puts Yb's filled 4f levels too high, which narrows the gap of a compound of divalent Yb or closes it.", "r²SCAN+U can choose the wrong magnetic order, or give one to a crystal that really has none."], "caution": "The crystal's structure or ground state is in some doubt; see the notes after the results.", "values": {"mean_charges_e": {"Yb": 2.1, "Ti": 2.29, "P": 3.89, "O": -1.52}, "charges_of_unlike_sites_e": {"O1": -1.48, "O2": -1.56, "O3": -1.52}, "mean_basin_volumes_Å3": {"Yb": 13.5, "Ti": 7.6, "P": 2.8, "O": 14.8}}, "structure": {"cell": {"a": 7.967, "b": 5.296, "c": 6.867, "beta": 91.84}, "sites": [["Yb", "2a", 0, 0, 0], ["Ti", "2c", 0, 0, 0.5], ["P", "4i", 0.3599, 0, 0.7339], ["O", "4i", 0.237, 0, 0.5587], ["O", "4i", 0.2773, 0, 0.9289], ["O", "8j", 0.0291, 0.2586, 0.2787]], "relaxed_in": "r²SCAN+U (U = 1.4 eV on Ti)", "starting_structure": "a calculated one from the Alexandria database"}, "ground_state": {"method": "r²SCAN+U", "program": "our DFT code", "energy_above_hull_meV_per_atom": 14, "magnetic_order": "ferrimagnetic", "kind_of_order_is_decided_in_this_method": false}, "notes_on_the_results": {"notes": ["The remaining notes are on the crystal's structure and ground state.", "The ground state's Fermi level lies about 0.3 eV above a gap of about 0.3 eV, with 1 electron between them for every 12 atoms, and about 0.3 eV below a gap of about 1.2 eV, with 1 hole between them for every 12 atoms.", "The crystal comes out as a metal with its U, which suits insulators: a U favours moments, and an order of charges or orbitals that would open a gap can be missed."]}, "run_times": {"this_property": ["Our DFT code, r²SCAN+U single point with Bader charges (12 atoms, 588 k-points, spin-polarised): 8.3 min on 16 vCPUs (Intel Xeon)."]}}